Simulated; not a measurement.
{"formula": "Rh2IrPt9", "space_group": "P4/mmm", "property": "plasma frequency and Fermi velocity", "method": {"name": "r²SCAN", "program": "The DFT code and BoltzTraP2 26.3.1", "known_error": "In our tests on 28 metals, its plasma frequencies missed the measured ones by 13% in the median and were mostly too high, most of all in the magnets Fe and FeSn, at 1.7 and 2.6 times the measured."}, "notes": ["BoltzTraP2 interpolated the bands from 13685 irreducible k-points. The sums over the Fermi surface are at 300 K, without spin–orbit coupling. The plasma frequency is Drude's, unscreened. All electrons are taken to have one mean free path λ, which isn't calculated. Correlations that make electrons heavier are left out.", "These are the figures of the magnetic order that is given, and can change much with that order.", "The remaining notes are on the crystal's structure and ground state.", "The magnetic orders were compared without spin–orbit coupling, which is strong on Rh, and can change which is lowest."], "caution": "The crystal's structure or ground state is in some doubt; see the notes after the results.", "values": {"plasma_frequency_eV": 6.8, "rms_fermi_velocity_1e5_m_per_s": 4.0, "resistivity_times_mean_free_path_1e-16_ohm_m2": 4.86, "lowest_plasma_frequency_eV": 6.67, "highest_plasma_frequency_eV": 6.86, "resistivity_times_mean_free_path_along_best_axis_1e-16_ohm_m2": 4.71, "resistivity_times_mean_free_path_along_worst_axis_1e-16_ohm_m2": 5.19, "spin_polarisation_of_current_percent": -11}, "structure": {"cell": {"a": 3.907, "c": 11.747}, "sites": [["Rh", "2g", 0, 0, 0.3327], ["Ir", "1a", 0, 0, 0], ["Pt", "1c", 0.5, 0.5, 0], ["Pt", "2e", 0, 0.5, 0.5], ["Pt", "2h", 0.5, 0.5, 0.3342], ["Pt", "4i", 0, 0.5, 0.1666]], "relaxed_in": "r²SCAN", "starting_structure": "a calculated one from the Alexandria database"}, "ground_state": {"method": "r²SCAN", "program": "dft", "energy_above_hull_meV_per_atom": 38, "magnetic_order": "ferromagnetic", "kind_of_order_is_decided_in_this_method": false}, "notes_on_the_results": {"notes": ["The plasma frequency is 6.86 eV in the ab plane and 6.67 along c, with a root mean square of 6.80.", "The resistivity times λ is 4.71 × 10⁻¹⁶ Ω m² in the ab plane and 5.19 along c, with a harmonic mean of 4.86.", "The mean plasma frequency is 4.53 eV for the majority spin and 5.07 eV for the minority spin, which add in squares. In these sums the two spins have 0.83 and 0.82 states per eV and atom, with root-mean-square velocities of 3.76 and 4.24 × 10⁵ m/s. With one relaxation time, the current's spin polarisation is 11%, in favour of the minority spin.", "The remaining notes are on the crystal's structure and ground state.", "The magnetic order is undecided, since the lowest states are too close to rank with confidence. DFT often gives a metal weak moments that the real one lacks, so this one's may not be real.", "Spin–orbit coupling takes the ground state's largest spin moment from 0.56 to 0.32 μB."]}, "run_times": {"this_property": ["r²SCAN single point with band energies, 70 runs (12 atoms, 648 k-points, spin-polarised): from 25 s (bands at 360 k-points) to 1.8 min (bands at 253 k-points) on 16 vCPUs, summing to 48 min.", "BoltzTraP2, band interpolation and Boltzmann transport, 5 runs (12 atoms): from 10 s (32 bands, 56 irreducible k-points) to 49 s (35 bands, 1,836 irreducible k-points) on 4 vCPUs (AMD EPYC), summing to 1.8 min.", "BoltzTraP2, band interpolation and Boltzmann transport, 2 runs (12 atoms, 35 bands): 2.6 min (5,100 irreducible k-points) and 19 min (13,685 irreducible k-points) on 32 vCPUs (Intel Xeon).", "Together these used 25 vCPU-hours."]}}